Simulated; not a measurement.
{"formula": "Cu4Zn8In", "space_group": "I4/mmm", "property": "electric field gradients and quadrupole couplings", "method": {"name": "r²SCAN", "program": "dft", "known_error": "In our tests on 74 crystals, 83 quadrupole couplings of various elements lay typically 10% from the measured ones, and within 25% four times in five, though small ones can be far off."}, "notes": ["The gradients are for atoms at rest. Vzz is the tensor's principal value of largest size. A coupling is the size of eQVzz/h, for the isotope's tabulated quadrupole moment Q (Stone, IAEA, INDC(NDS)-0833, 2021). A site's number counts its element's sites in the structure's order.", "Spin–orbit coupling is left out, which can move the gradients at and beside In. In our tests it moved some heavy elements' by next to nothing, and Bi's in Bi₂Se₃ by over half."], "caution": "Some of these results are doubtful; see the notes after them.", "structure": {"cell": {"a": 8.555, "c": 5.019}, "sites": [["Cu", "8f", 0.25, 0.25, 0.25], ["Zn", "8i", 0.3463, 0, 0], ["Zn", "8j", 0.2761, 0.5, 0], ["In", "2a", 0, 0, 0]], "relaxed_in": "r²SCAN", "starting_structure": "a calculated one from the Alexandria database"}, "values": {"sites": {"Cu": {"Vzz_1e21_V_per_m2": 3.46, "asymmetry": 0.91, "Vzz_axis": "at 61° to its shortest bond (to Zn)", "isotope": "63Cu", "quadrupole_coupling_size_MHz": 18.4, "highest_NQR_line_MHz": 10.4}, "Zn1": {"Vzz_1e21_V_per_m2": -3.8, "asymmetry": 0.16, "isotope": "67Zn", "quadrupole_coupling_size_MHz": 11.2, "highest_NQR_line_MHz": 3.35}, "Zn2": {"Vzz_1e21_V_per_m2": -6.29, "asymmetry": 0.26, "isotope": "67Zn", "quadrupole_coupling_size_MHz": 18.6, "highest_NQR_line_MHz": 5.49}, "In": {"Vzz_1e21_V_per_m2": 0.8, "asymmetry": 0.0, "isotope": "115In", "quadrupole_coupling_size_MHz": 15.0, "highest_NQR_line_MHz": 2.5}}}, "ground_state": {"method": "r²SCAN", "program": "dft", "energy_above_hull_meV_per_atom": 66, "magnetic_order": "none"}, "notes_on_the_results": {"notes": ["At Cu, a coarser mesh of k-points changes the gradient by 6%.", "By Löwdin's projections, Cu's d orbitals hold 9.81 electrons, and dxy + dx²−y² − (dxz + dyz)/2 − dz² is −0.01, with z along the axis of Vzz. These counts move charge from anions to cations, so they compare only between sites with like neighbours, and to about 0.03 electron. A positive imbalance makes Vzz more positive, but uneven p orbitals, which aren't counted, often outweigh it.", "At Zn1, Zn2 and In, a coarser mesh of k-points may change the gradient by up to a quarter, or by 0.04 × 10²¹ V/m² where it is small.", "Where the asymmetry is near 1, Vzz's sign and axis say little."]}, "run_times": {"this_property": ["r²SCAN single point with electric field gradients (13 atoms, 1,215 k-points): 22 s on 16 vCPUs (Intel Xeon).", "r²SCAN single point with electric field gradients (13 atoms, 500 k-points): 33 s on 4 vCPUs (Intel Xeon).", "r²SCAN single point (13 atoms, 500 k-points): 56 s on 4 vCPUs (Intel Xeon).", "Together these used 12 vCPU-minutes."]}}